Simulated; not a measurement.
{"material": "amorphous As₂₄Se₆₈Te₈", "nominal_atomic_percent": {"As": 24.0, "Se": 68.0, "Te": 8.0}, "how_its_cells_were_made": "A learned potential (a NEP) cooled 6 melts of about 100 atoms (starting temperature 1200 K) at 0.7 K/ps, under 0.3 GPa, and another, PET-MAD, annealed them. VASP, in r²SCAN+rVV10 without spin, then relaxed each glass's atoms and volume at 0 K. The melts were cooled under a load, which was chosen to bring six trial glasses near their measured densities. So fast a quench leaves more disorder than a real glass has, and the composition may really crystallise or unmix.", "cell": "Number 4 of 6. One cell's values scatter about the glass's.", "atoms_in_the_cell": {"As": 24, "Se": 68, "Te": 8}, "structure": {"method": "A learned potential's quench, last relaxed in r²SCAN+rVV10 by our DFT code.", "cubic_cell_side_angstrom": 14.476, "positions_angstrom": {"As": [[1.65, 10.72, 2.89], [0.35, 0.17, 1.48], [13.04, 12.26, 8.76], [3.05, 0.73, 13.13], [2.12, 2.27, 4.81], [6.78, 10.61, 0.86], [1.47, 7.59, 4.77], [5.43, 1.78, 11.23], [8.81, 6.47, 10.05], [7.29, 8.62, 6.28], [8.38, 5.45, 6.68], [2.28, 9.24, 14.14], [13.44, 1.19, 10.06], [11.27, 6.03, 0.48], [6.37, 13.96, 6.55], [11.25, 2.37, 0.95], [4.25, 7.4, 11.89], [12.32, 5.58, 11.41], [11.5, 3.54, 7.65], [4.86, 3.76, 14.07], [10.75, 7.3, 6.77], [4.87, 11.0, 7.63], [0.76, 3.89, 8.46], [12.14, 10.74, 10.49]], "Se": [[8.61, 12.33, 4.42], [3.47, 9.53, 1.79], [8.82, 5.26, 4.28], [3.53, 9.16, 8.48], [6.12, 13.31, 13.5], [10.6, 8.15, 1.43], [6.71, 13.0, 1.28], [10.98, 4.35, 4.34], [3.82, 12.88, 13.4], [5.19, 1.13, 5.19], [9.58, 8.74, 13.79], [0.7, 0.63, 13.61], [5.6, 6.19, 8.57], [6.07, 9.66, 4.42], [1.05, 2.37, 10.33], [7.51, 3.01, 11.36], [10.59, 7.84, 9.15], [11.75, 1.31, 6.81], [1.57, 14.37, 4.85], [13.33, 12.24, 11.92], [2.12, 5.63, 9.45], [14.25, 2.55, 4.32], [12.83, 7.61, 12.86], [4.23, 12.28, 9.6], [3.93, 1.71, 0.61], [12.53, 14.4, 0.95], [14.17, 6.43, 5.93], [7.13, 2.87, 13.66], [13.9, 1.08, 7.65], [7.87, 9.71, 2.82], [6.1, 4.66, 6.82], [9.64, 1.04, 14.2], [4.91, 1.81, 8.87], [4.34, 7.52, 7.03], [9.61, 9.09, 5.62], [5.61, 3.86, 2.8], [2.59, 3.35, 6.96], [6.82, 2.8, 4.59], [11.69, 2.87, 10.02], [11.22, 14.36, 12.74], [9.99, 5.56, 12.03], [12.99, 3.89, 13.03], [6.49, 7.27, 12.81], [1.25, 11.51, 14.28], [12.75, 11.29, 5.16], [3.74, 9.75, 12.32], [0.09, 8.89, 3.28], [9.86, 11.6, 10.5], [13.08, 5.62, 2.1], [12.37, 13.44, 4.39], [3.47, 6.55, 13.96], [4.09, 3.73, 11.82], [0.64, 11.1, 8.38], [2.09, 5.63, 3.43], [12.92, 8.43, 6.63], [9.11, 3.34, 7.61], [3.54, 13.03, 4.4], [2.67, 10.96, 5.08], [11.53, 11.17, 7.18], [0.23, 8.43, 11.57], [7.16, 10.33, 8.01], [9.6, 4.52, 1.03], [6.95, 0.63, 8.59], [8.67, 14.14, 6.01], [7.71, 8.37, 11.11], [13.47, 11.04, 13.95], [0.34, 2.55, 2.03], [8.96, 10.91, 14.31]], "Te": [[0.36, 6.63, 0.59], [10.5, 1.91, 3.46], [0.25, 7.37, 9.28], [10.17, 14.13, 10.39], [10.38, 13.23, 2.74], [4.62, 6.13, 3.23], [0.97, 4.71, 13.2], [2.23, 13.15, 8.32]]}}, "density": {"method": "The volume that VASP's r²SCAN+rVV10 gave after the learned potential's quench.", "known_error": "It was about 4% under the measured density in 32 chalcogenide glasses and films.", "g_per_cm3": 4.48}, "thermal_conductivity": {"method": "Calculated by the harmonic theory of Allen and Feldman, in r²SCAN+rVV10 without spin, by our plane-wave PAW DFT code. That relaxed the cell's atoms again at its volume, to 0.003 eV/Å, and found its force constants by perturbation theory, at 300 eV and Γ. They were interpolated to 4×4×4 wavevectors. The long-ranged forces of the Born charges are left out in this cell, where the filled and empty levels at that k-point, which may be a defect's, lie within 0.5 eV, and the levels there are smeared by 0.05 eV. A mode's diffusivity sums its couplings to the others by the heat flux, and we gave that sum's delta function a Gaussian's standard deviation of 0.34 meV, which is four spacings of the lower half of the modes. The modes have Bose–Einstein statistics, and the structure is frozen at every temperature. Anharmonicity, the long free paths of sound waves, any electrons' heat and a film's interfaces are left out.", "known_error": "It usually reads low, and it failed its check on changes. For about 35 chalcogenide glasses and films at room temperature, it gave a median of about 0.75 of the measured value, and 0.6 to 1.15 for eight in ten. Most bulk selenides read about 0.7, as did Ge₂Sb₂Te₅, the best-measured film, while one laboratory's films and two Te-rich glasses mostly read high. It followed the changes among bulk Ge–Ga–Se glasses, but among like tellurides it did worse than assuming none. Other temperatures are unchecked, and many such glasses soften or crystallise below 600 K.", "cautions": ["Some of these results are doubtful; see the notes after them."], "at_300_k_w_per_m_k": 0.154, "along_x_y_and_z_at_300_k_w_per_m_k": [0.163, 0.142, 0.157], "by_temperature_w_per_m_k": {"100 K": 0.141, "150 K": 0.148, "200 K": 0.151, "250 K": 0.153, "300 K": 0.154, "400 K": 0.155, "500 K": 0.155, "600 K": 0.155}, "notes_on_the_results": {"cautions": ["In this cell, some interpolated modes away from Γ are imaginary, and are left out."]}}, "run_times": ["r²SCAN+rVV10 relaxation, perturbation theory and Allen–Feldman sums in our DFT code (100 atoms): 1,290 s on 16 vCPUs (AMD EPYC)."]}